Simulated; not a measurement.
{"formula": "Ba2ScPaS6", "space_group": "P2_1/c", "property": "band gap", "method": {"name": "HSE06, without phonons or spin–orbit coupling, but for the values that name the coupling", "program": "dft", "known_error": "In our three tests on gaps that end in an empty f level, HSE06 without spin–orbit coupling lay 0 to 1.1 eV above the measured optical gap."}, "notes": ["The change that spin–orbit coupling makes to the gap is from HSE06 made self-consistent with it.", "Coordinates of k are in the reciprocal axes of the conventional cell.", "The remaining notes are on the crystal's structure and ground state.", "Few compounds of Pa have been made, so a missing competing phase is likelier than usual."], "values": {"band_gap_eV": 2.87, "gap_type": "indirect", "valence_top_at": "zone-boundary point k = (0.5, 0.5, −0.5)", "conduction_bottom_at": "zone-boundary point k = (0.5, 0, 0)", "least_direct_gap_eV": 3.04, "least_direct_gap_at": "zone-boundary point k = (0.5, 0, 0)", "band_gap_with_spin_orbit_eV": 2.77, "least_direct_gap_with_spin_orbit_eV": 2.94}, "structure": {"cell": {"a": 7.108, "b": 7.229, "c": 12.364, "beta": 124.91}, "sites": [["Ba", "4e", 0.2375, 0.0499, 0.7491], ["Sc", "2a", 0, 0, 0], ["Pa", "2d", 0.5, 0, 0.5], ["S", "4e", 0.1688, 0.2113, 0.4633], ["S", "4e", 0.2521, 0.7061, 0.4633], ["S", "4e", 0.3173, 0.0095, 0.2469]], "relaxed_in": "r²SCAN+rVV10", "starting_structure": "a calculated one from the Alexandria database"}, "ground_state": {"method": "r²SCAN+rVV10", "program": "dft", "energy_above_hull_meV_per_atom": 0, "band_gap_eV": 2.09, "band_gap_with_spin_orbit_eV": 1.92, "magnetic_order": "none"}, "run_times": {"this_property": ["HSE06 single point with band energies (20 atoms, 24 k-points, bands at 5 k-points): 4.8 min on 32 vCPUs (Intel Xeon).", "HSE06 single point with band energies (20 atoms, 8 k-points, bands at 2 k-points): 1.9 min on 16 vCPUs (Intel Xeon).", "HSE06+SOC single point with band energies (20 atoms, 8 k-points, bands at 2 k-points): 8.3 min on 32 vCPUs (Intel Xeon).", "Together these used 7.5 vCPU-hours."]}}